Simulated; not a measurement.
{"formula": "KTe3O6F", "space_group": "R-3", "property": "surface energy and band edges", "of": {"face": "(0 0 0 1)", "termination": "K, with 3 O at 1.41 Å beneath it as cut"}, "method": {"name": "r²SCAN on a slab, with HSE06 for the band edges that are marked so", "program": "dft", "known_error": "In our tests on ten faces, ionisation energies were on average 0.4 eV off in HSE06 and 0.8 in r²SCAN, and up to 1.1 and 1.7 too low (MgO), and seven faces' affinities 0.3 and 0.4 eV off on average, and up to 0.9 and 1.2; the surface energy is untested."}, "notes": ["The cut isn't flat, but goes round some atoms.", "The cut breaks 7.7 K–O (2.92 Å) bonds per nm², for the two new faces together.", "The slab is bare and stoichiometric. A learned potential (PET-OMat) chose its cut and starting positions, from which r²SCAN relaxed it, with its middle held. A reconstruction may have been missed.", "The values leave out spin–orbit coupling.", "The remaining notes are on the crystal's structure and ground state.", "The gap in r²SCAN is typically 20 to 30% too narrow, by our tests."], "structure": {"cell": {"a": 9.461, "c": 14.125}, "sites": [["K", "6c", 0, 0, 0.1541], ["Te", "18f", 0.018, 0.2649, 0.6291], ["O", "18f", 0.0343, 0.4749, 0.6213], ["O", "18f", 0.0363, 0.5705, 0.9204], ["F", "6c", 0, 0, 0.3431]], "relaxed_in": "r²SCAN", "starting_structure": "a measured one from the Crystallography Open Database", "slab": {"atoms": 110, "thickness_A": 23.5, "surface_cell": {"a": 9.46, "b": 9.46, "gamma": 120.0}}}, "values": {"surface_energy_J_per_m2": 0.17, "ionisation_energy_eV": 5.0, "electron_affinity_eV": 1.32, "ionisation_energy_hse06_eV": 5.53, "electron_affinity_hse06_eV": 1.06, "gap_at_face_eV": 3.68, "tensile_surface_stress_averaged_over_directions_N_per_m": -0.2, "outer_atoms_move_out_from_slab_middle_A": {"K": -0.29}}, "ground_state": {"method": "r²SCAN", "program": "dft", "energy_above_hull_meV_per_atom": 0, "magnetic_order": "none"}, "run_times": {"this_property": ["The learned potential PET-OMat, first guess at the structure, which DFT may not use (22 atoms): 12 s on 4 vCPUs (AMD EPYC).", "The learned potential PET-OMat, screening and relaxations of candidate slabs, 4 runs: from 2.8 min (at most 128 atoms, 1 face) to 11 min (at most 128 atoms, 12 faces) on 16 vCPUs, summing to 23 min.", "r²SCAN relaxation in a fixed cell, 6 runs (cell with vacuum): from 17 s (66 atoms, 4 k-points, 6 steps) to 94 s (110 atoms, 4 k-points, 4 steps) on 16 vCPUs, summing to 4.5 min.", "r²SCAN single point, 9 runs (cell with vacuum): from 8 s (44 atoms, 4 k-points) to 67 s (110 atoms, 9 k-points) on 16 vCPUs, summing to 3.9 min.", "r²SCAN single point, 3 runs (22 atoms): from 16 s (54 k-points) to 33 s (45 k-points) on 4 vCPUs (Intel Xeon), summing to 75 s.", "r²SCAN single point with band energies, 3 runs (9 k-points, cell with vacuum): from 33 s (110 atoms, bands at 6 k-points) to 3.3 min (66 atoms, bands at 17 k-points) on 16 vCPUs, summing to 4.7 min.", "r²SCAN single point with band energies (22 atoms, 3×3×3 k-mesh, bands at 1 k-point): 15 s on 4 vCPUs (Intel Xeon).", "HSE06 single point with band energies (22 atoms, 3×3×3 k-mesh, bands at 3 k-points): 27 s on 16 vCPUs (AMD EPYC).", "HSE06 single point, 3 runs (4 k-points, cell with vacuum): from 36 s (44 atoms) to 83 s (66 atoms) on 16 vCPUs (AMD EPYC), summing to 2.8 min.", "Together these used 10 vCPU-hours.", "These runs were for 3 cuts of its faces together."]}}